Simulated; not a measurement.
{"series": "Capture at the (-2/-3) level of Si_Hf in Hf₀.₅Zr₀.₅O₂ in hafnia's polar orthorhombic form, with Hf and Zr in alternate (001) planes, alone and with a neighbouring defect", "what_changes": "the neighbour", "about": "These values are gathered from the members' own records, and the series may have further members that aren't given here. A pair of members is compared in the methods that have both. The methods disagree on it if two put it in opposite orders, each by more than any stated margin, and it's otherwise too close to tell if one is within that margin. Signs are counted likewise. A percentage is null where the mean size is within the margin. Agreement between methods doesn't show that they're right.", "quantities": [{"quantity": "the level above the valence band, in eV", "methods_and_checks": ["DFT, in supercells of 120 to 224 sites, with the screened hybrid HSE06, r²SCAN with 1/ε∞ of exact exchange (DD-r²SCAN), the middle-range hybrid HISS and plain r²SCAN. Each has its own band edges and its own curves, along the line between the two charges' minima. A small v is a vacancy. HSE06's levels passed their lab check, missing 55 measured ones, mostly in Si, Ge and GaN, by 0.13 eV on average (10% of the gap), while HISS's and r²SCAN's failed it. HSE06's differences within a host missed by 0.14 eV, nearly their own mean size, its only three in oxides were about 0.4 eV too shallow, and no gate oxide or silicon nitride was checked."], "members": [{"member": "Si_Hf–v_Zr", "note": "-2 is never the stable charge. -3 is never the stable charge. Its own record has further notes. In Si_Hf–v_Zr(-2), Si has left its site. In Si_Hf–v_Zr(-3), Si has left its site.", "HSE06": 1.41, "DD-r²SCAN": 1.81, "r²SCAN": 0.73}, {"member": "F_O–Si_Hf", "note": "It lies on site 1 of O's 4 kinds (1 Hf and 2 Zr at a mean 2.11 Å in the crystal). Its own record has further notes. In F_O–Si_Hf(-2), F has left its site. In F_O–Si_Hf(-3), F has left its site. It's outside the gap in r²SCAN.", "HSE06": 5.38, "DD-r²SCAN": 5.89, "HISS": 6.19, "r²SCAN": 4.58}, {"member": "Al_Hf–Si_Hf", "note": "-2 is never the stable charge. Its own record has further notes.", "HSE06": 4.77, "DD-r²SCAN": 5.27, "HISS": 5.56, "r²SCAN": 4.08}, {"member": "Al_Zr–Si_Hf", "note": "Its own record has further notes. It's outside the gap in r²SCAN.", "HSE06": 5.28, "DD-r²SCAN": 5.88, "HISS": 6.12, "r²SCAN": 4.59}, {"member": "Sc_Hf–Si_Hf", "note": "Its own record has further notes. It's outside the gap in r²SCAN.", "HSE06": 5.16, "DD-r²SCAN": 5.73, "HISS": 6.0, "r²SCAN": 4.49}, {"member": "Ga_Hf–Si_Hf", "note": "-2 is never the stable charge. Its own record has further notes.", "HSE06": 4.97, "DD-r²SCAN": 5.48, "HISS": 5.74, "r²SCAN": 4.28}, {"member": "La_Hf–Si_Hf", "note": "-2 is never the stable charge. Its own record has further notes.", "HSE06": 5.11, "DD-r²SCAN": 5.67, "HISS": 5.93, "r²SCAN": 4.41}, {"member": "Si_Hf–Ta_Hf", "note": "-3 is never the stable charge. Its own record has further notes. It's outside the gap in r²SCAN.", "HSE06": 5.37, "DD-r²SCAN": 5.84, "HISS": 6.31, "r²SCAN": 4.5}]}, {"quantity": "the mean of the two charges' relaxation energies, in eV", "methods_and_checks": ["DFT, in supercells of 120 to 224 sites, with the screened hybrid HSE06, r²SCAN with 1/ε∞ of exact exchange (DD-r²SCAN), the middle-range hybrid HISS and plain r²SCAN. Each has its own band edges and its own curves, along the line between the two charges' minima. A small v is a vacancy. These missed their lab check: 20 in HSE06, mostly in GaN, were too large by 0.17 eV on average (53% of their mean), as an offset and not a factor, though changes within a host were good to 28%."], "members": [{"member": "Si_Hf–v_Zr", "note": "-2 is never the stable charge. -3 is never the stable charge. Its own record has further notes. In Si_Hf–v_Zr(-2), Si has left its site. In Si_Hf–v_Zr(-3), Si has left its site. r²SCAN's rests on an extended curve.", "HSE06": 1.42, "DD-r²SCAN": 1.47, "HISS": 1.6, "r²SCAN": 1.09}, {"member": "F_O–Si_Hf", "note": "It lies on site 1 of O's 4 kinds (1 Hf and 2 Zr at a mean 2.11 Å in the crystal). Its own record has further notes. In F_O–Si_Hf(-2), F has left its site. In F_O–Si_Hf(-3), F has left its site.", "HSE06": 0.67, "DD-r²SCAN": 0.7, "HISS": 0.76, "r²SCAN": 0.54}, {"member": "Al_Hf–Si_Hf", "note": "-2 is never the stable charge. Its own record has further notes.", "HSE06": 1.74, "DD-r²SCAN": 1.83, "HISS": 1.94, "r²SCAN": 1.57}, {"member": "Al_Zr–Si_Hf", "note": "Its own record has further notes.", "HSE06": 1.14, "DD-r²SCAN": 1.17, "HISS": 1.3, "r²SCAN": 0.89}, {"member": "Sc_Hf–Si_Hf", "note": "Its own record has further notes.", "HSE06": 1.18, "HISS": 1.34, "r²SCAN": 0.99}, {"member": "Ga_Hf–Si_Hf", "note": "-2 is never the stable charge. Its own record has further notes.", "HSE06": 1.59, "DD-r²SCAN": 1.7, "HISS": 1.82, "r²SCAN": 1.4}, {"member": "La_Hf–Si_Hf", "note": "-2 is never the stable charge. Its own record has further notes.", "HSE06": 1.18, "DD-r²SCAN": 1.25, "HISS": 1.34, "r²SCAN": 1.0}, {"member": "Si_Hf–Ta_Hf", "note": "-3 is never the stable charge. Its own record has further notes.", "HSE06": 0.98, "DD-r²SCAN": 1.04, "HISS": 1.14, "r²SCAN": 0.78}]}, {"quantity": "the classical barrier to capturing an electron, in eV, where the level is in the gap and the curves give one under 2.5", "methods_and_checks": ["DFT, in supercells of 120 to 224 sites, with the screened hybrid HSE06, r²SCAN with 1/ε∞ of exact exchange (DD-r²SCAN), the middle-range hybrid HISS and plain r²SCAN. Each has its own band edges and its own curves, along the line between the two charges' minima. A small v is a vacancy. These missed their lab check: half of 16 in HSE06 were 0.12 to 2.3 eV where the measured activation energy is under 0.09, so a high one doesn't show that the real capture is slow."], "members": [{"member": "Si_Hf–v_Zr", "note": "-2 is never the stable charge. -3 is never the stable charge. Its own record has further notes. In Si_Hf–v_Zr(-2), Si has left its site. In Si_Hf–v_Zr(-3), Si has left its site. HSE06's, DD-r²SCAN's and HISS's rest on an extended curve."}, {"member": "F_O–Si_Hf", "note": "It lies on site 1 of O's 4 kinds (1 Hf and 2 Zr at a mean 2.11 Å in the crystal). Its own record has further notes. In F_O–Si_Hf(-2), F has left its site. In F_O–Si_Hf(-3), F has left its site.", "HSE06": 0.07, "DD-r²SCAN": 0.02, "HISS": 0.07}, {"member": "Al_Hf–Si_Hf", "note": "-2 is never the stable charge. Its own record has further notes."}, {"member": "Al_Zr–Si_Hf", "note": "Its own record has further notes."}, {"member": "Sc_Hf–Si_Hf", "note": "Its own record has further notes.", "DD-r²SCAN": 0.07}, {"member": "Ga_Hf–Si_Hf", "note": "-2 is never the stable charge. Its own record has further notes.", "DD-r²SCAN": 0.08}, {"member": "La_Hf–Si_Hf", "note": "-2 is never the stable charge. Its own record has further notes.", "HSE06": 0.08, "DD-r²SCAN": 0.05}, {"member": "Si_Hf–Ta_Hf", "note": "-3 is never the stable charge. Its own record has further notes."}]}, {"quantity": "the classical barrier to capturing a hole, in eV, where the level is in the gap and the curves give one under 2.5", "methods_and_checks": ["DFT, in supercells of 120 to 224 sites, with the screened hybrid HSE06, r²SCAN with 1/ε∞ of exact exchange (DD-r²SCAN), the middle-range hybrid HISS and plain r²SCAN. Each has its own band edges and its own curves, along the line between the two charges' minima. A small v is a vacancy. These missed their lab check: half of 16 in HSE06 were 0.12 to 2.3 eV where the measured activation energy is under 0.09, so a high one doesn't show that the real capture is slow."], "members": [{"member": "Si_Hf–v_Zr", "note": "-2 is never the stable charge. -3 is never the stable charge. Its own record has further notes. In Si_Hf–v_Zr(-2), Si has left its site. In Si_Hf–v_Zr(-3), Si has left its site. HSE06's, DD-r²SCAN's, HISS's and r²SCAN's rest on an extended curve.", "HSE06": 0.0, "DD-r²SCAN": 0.06, "HISS": 0.03, "r²SCAN": 0.03}, {"member": "F_O–Si_Hf", "note": "It lies on site 1 of O's 4 kinds (1 Hf and 2 Zr at a mean 2.11 Å in the crystal). Its own record has further notes. In F_O–Si_Hf(-2), F has left its site. In F_O–Si_Hf(-3), F has left its site. HSE06's is over 2.5."}, {"member": "Al_Hf–Si_Hf", "note": "-2 is never the stable charge. Its own record has further notes."}, {"member": "Al_Zr–Si_Hf", "note": "Its own record has further notes. HSE06's is over 2.5."}, {"member": "Sc_Hf–Si_Hf", "note": "Its own record has further notes. HSE06's is over 2.5."}, {"member": "Ga_Hf–Si_Hf", "note": "-2 is never the stable charge. Its own record has further notes."}, {"member": "La_Hf–Si_Hf", "note": "-2 is never the stable charge. Its own record has further notes. HSE06's is over 2.5."}, {"member": "Si_Hf–Ta_Hf", "note": "-3 is never the stable charge. Its own record has further notes. HSE06's is over 2.5."}]}]}